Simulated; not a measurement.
{"formula": "Ag2HgSiSe4", "space_group": "I-42m", "property": "surface energy and band edges", "of": {"face": "(1 0 1)", "termination": "half a plane of Hg, with Se at 0.86 Å beneath it as cut"}, "method": {"name": "r²SCAN+rVV10 on a slab", "program": "dft"}, "notes": ["The cut leaves half of one plane on each side, and a face that ends in a whole plane can have very different values.", "The cut breaks 5.2 Ag–Se (2.62 Å) and 5.2 Hg–Se (2.70 Å) bonds per nm², for the two new faces together.", "The slab is bare and stoichiometric. A learned potential (PET-OMat) chose its cut and starting positions, from which r²SCAN+rVV10 relaxed it.", "The values leave out spin–orbit coupling.", "The remaining notes are on the crystal's structure and ground state.", "The ground state's two gaps alone don't show whether spin–orbit coupling has inverted the bands.", "r²SCAN+rVV10 puts Cu's and Ag's filled d levels too high, so such a compound's gap is typically 0.6 to 1.1 eV too narrow, and can close."], "caution": "Some of these results are doubtful; see the notes after them.", "values": {"surface_energy_J_per_m2": null, "ionisation_energy_eV": null, "electron_affinity_eV": null}, "structure": {"cell": {"a": 5.823, "c": 11.99}, "sites": [["Ag", "4d", 0, 0.5, 0.25], ["Hg", "2a", 0, 0, 0], ["Si", "2b", 0, 0, 0.5], ["Se", "8i", 0.2201, 0.2201, 0.3835]], "relaxed_in": "r²SCAN+rVV10", "starting_structure": "a calculated one, made by putting other elements into a structure from the Materials Project or the Crystallography Open Database and relaxing it with the learned potential PET-OMat", "slab": {"atoms": 48, "thickness_A": 15.7, "surface_cell": {"a": 5.82, "b": 13.33, "gamma": 90.0}}}, "ground_state": {"method": "r²SCAN+rVV10", "program": "dft", "energy_above_hull_meV_per_atom": 29, "magnetic_order": "none"}, "notes_on_the_results": {"notes": ["More than 3.5 Å below the face, neighbouring atoms move 0.5 Å against each other as the slab relaxes, so it may no longer be a piece of this crystal. So its figures are unreliable, and none is given as a value."], "on_the_method": {"known_error": "None applies, since it gives no value."}}, "run_times": {"this_property": ["The learned potential PET-OMat, first guess at the structure, which DFT may not use (8 atoms): 9 s on 4 vCPUs (AMD EPYC).", "The learned potential PET-OMat, screening and relaxations of candidate slabs, 3 runs (at most 128 atoms): from 74 s (1 face) to 6.5 min (13 faces) on 16 vCPUs, summing to 11 min.", "r²SCAN+rVV10 relaxation in a fixed cell, 6 runs (cell with vacuum): from 32 s (32 atoms, 16 k-points, 5 steps) to 3.3 min (48 atoms, 12 k-points, 11 steps) on 16 vCPUs (AMD EPYC), summing to 11 min.", "r²SCAN+rVV10 single point, 16 runs: from 16 s (32 atoms, 6 k-points, cell with vacuum) to 6.5 min (96 atoms, 25 k-points, cell with vacuum) on 16 vCPUs (AMD EPYC), summing to 23 min.", "r²SCAN+rVV10 single point, 4 runs: from 20 s (8 atoms, 150 k-points) to 49 s (16 atoms, 105 k-points) on 4 vCPUs (AMD EPYC), summing to 2.0 min.", "r²SCAN+rVV10 single point with band energies, 2 runs (cell with vacuum): 46 s (32 atoms, 25 k-points, bands at 28 k-points) and 2.3 min (48 atoms, 15 k-points, bands at 22 k-points) on 16 vCPUs (AMD EPYC).", "r²SCAN+rVV10 single point with band energies, 2 runs (8 atoms, bands at 1 k-point): 9 s (5×5×5 k-mesh) and 10 s (75 k-points) on 4 vCPUs (AMD EPYC).", "HSE06 single point with band energies (8 atoms, 75 k-points, bands at 2 k-points): 50 s on 16 vCPUs (AMD EPYC).", "HSE06 single point, 3 runs: from 35 s (8 atoms, 75 k-points) to 16 min (32 atoms, 6 k-points, cell with vacuum) on 16 vCPUs (AMD EPYC), summing to 22 min.", "Together these used 19 vCPU-hours.", "These runs were for 5 cuts of its faces together."]}}